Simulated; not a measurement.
{"formula": "YScIr", "space_group": "C2/m", "property": "Mössbauer parameters", "of": {"nucleus": "193Ir"}, "method": {"name": "r²SCAN", "program": "dft", "known_error": "These runs use's own PAW data, which differ from the ground state's."}, "notes": ["Spin–orbit coupling is left out, which can move the gradients at and beside Ir. In our tests it moved some heavy elements' by next to nothing, and Bi's in Bi₂Se₃ by over half."], "caution": "The crystal's structure or ground state is in some doubt; see the notes after the results.", "structure": {"cell": {"a": 6.252, "b": 6.078, "c": 7.177, "beta": 95.13}, "sites": [["Y", "4i", 0.235, 0, 0.3674], ["Sc", "4g", 0, 0.2551, 0], ["Ir", "4i", 0.2129, 0, 0.7732]], "relaxed_in": "r²SCAN", "starting_structure": "a calculated one from the Alexandria database"}, "values": {"sites": {"Ir": {"isomer_shift_mm_per_s": 2.55, "quadrupole_splitting_mm_per_s": 1.54, "Vzz_1e21_V_per_m2": 9.52, "asymmetry": 0.56, "Vzz_axis": "at 84° to its shortest bond (to Sc)"}}}, "ground_state": {"method": "r²SCAN", "program": "dft", "energy_above_hull_meV_per_atom": 82, "magnetic_order": "none"}, "notes_on_the_results": {"notes": ["The parameters are for atoms at rest. Velocities are for the γ ray of 73 keV. The splitting has the sign of eQVzz, for the ground level's tabulated quadrupole moment Q of +751 mb (Stone, IAEA, INDC(NDS)-0833, 2021).", "By Löwdin's projections in the DFT code, Ir's d orbitals hold 8.20 electrons, and dxy + dx²−y² − (dxz + dyz)/2 − dz² is +0.01, with z along the axis of Vzz. These counts move charge from anions to cations, so they compare only between sites with like neighbours, and to about 0.03 electron. A positive imbalance makes Vzz more positive, but uneven p orbitals, which aren't counted, often outweigh it.", "The isomer shift is against Ir metal, from the density at the nucleus by a straight line that is fitted to the measured shifts of 7 sites. So few sites make the known error itself unsure, and five of them are complex ions, which we calculated in salts of our own choice.", "The remaining notes are on the crystal's structure and ground state.", "The crystal lies 82 meV per atom above another structure of this formula, one built by analogy with a form of CeIrAl, in space group Pnma."]}, "run_times": {"this_property": ["r²SCAN single point with electric field gradients (6 atoms, 3,136 k-points): 1.9 min on 4 vCPUs (Intel Xeon).", "r²SCAN single point with electric field gradients on a coarser k-mesh as a check (6 atoms, 1,452 k-points): 98 s on 4 vCPUs (Intel Xeon).", "r²SCAN single point (6 atoms, 640 k-points): 36 s on 4 vCPUs (Intel Xeon).", "Together these used 17 vCPU-minutes."]}}